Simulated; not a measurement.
{"formula": "NaTl(SeO4)2", "space_group": "C2/m", "property": "relaxed structure and formation energy", "method": {"name": "r²SCAN", "program": "our DFT code", "known_error": "On oxides and halides in our tests, it missed measured formation enthalpies by 0.07 eV per atom and volumes by 1% on average. Its competing phases and elements may have used any of our builds. Put on one zero, their energies agreed within 0.13 meV per atom in nine of ten, but about one magnetic run in fifty ended in another state."}, "notes": ["A learned potential took the relaxation's first steps, and DFT finished it. No distortion of lower symmetry was looked for, except any that an order of spins or orbitals brings, so the crystal may be unstable against one.", "The values with spin–orbit coupling rest on a further run, with no atom moved. All the others leave it out. In our tests on six compounds, our DFT code and VASP differed by 0.01 eV per atom on average in the coupling's effect on the formation energy.", "The hull is built from a list of measured and predicted phases of these elements, in the same method. Most of those were relaxed by a learned potential and then loosely by DFT, which in a few left the potential's cell as it was.", "Without spin–orbit coupling, which lowers free atoms of Tl, Pb, Bi and Po, the cohesive energy is too high.", "A label such as O1 counts that element's sites, in the structure's order.", "Through its 6 O, Na shares edges with 2 Tl, and corners with 6 Se. Through its 6 O, Tl shares edges with 2 Na, and corners with 6 Se. Through its 4 O, Se shares corners with 3 Na and 3 Tl.", "The formation energy is relative to bcc Na, hcp Tl, trigonal Se and O₂ molecules.", "Our list of phases has no other structure of this formula, so none was compared.", "The gap in r²SCAN is typically 20 to 30% too narrow, by our tests."], "values": {"formation_energy_eV_per_atom": -0.933, "energy_above_hull_meV_per_atom": 0, "cohesive_energy_eV_per_atom": 3.51, "band_gap_eV": 2.18, "gap_is_direct": false, "least_direct_gap_eV": 2.29, "density_g_per_cm3": 4.83, "volume_Å3_per_atom": 14.71, "magnetic_order": "none", "formation_energy_with_spin_orbit_eV_per_atom": -0.922, "band_gap_with_spin_orbit_eV": 2.18, "least_direct_gap_with_spin_orbit_eV": 2.31, "dimensions_of_bonding": 3, "is_polar": false, "nearest_neighbours_Å": {"Se–O": 1.6, "Tl–O": 2.22, "Na–O": 2.32}, "neighbours": {"Na": "6 O (2 at 2.32 and 4 at 2.47 Å) [NaO₆ octahedron, angles 73 to 107°]", "Tl": "6 O (2 at 2.22 and 4 at 2.27 Å) [TlO₆ octahedron, angles 81 to 99°]", "Se": "4 O (1 at 1.60, 1 at 1.66 and 2 at 1.67 Å) [SeO₄ tetrahedron, angles 106 to 117°]", "O1": "1 Se at 1.66 Å and 1 Tl at 2.22 Å (Se–O–Tl 128°)", "O2": "1 Se at 1.60 Å and 1 Na at 2.32 Å", "O3": "1 Se at 1.67 Å, 1 Tl at 2.27 Å and 1 Na at 2.47 Å"}, "shortest_distances_of_other_pairs_Å": {"Na–Tl": 3.69}, "lowest_mixture_of_other_formulas": [{"formula": "TlSeO4", "space_group": "R-3", "share_of_atoms": 0.5, "formation_energy_eV_per_atom": -0.776, "structure_is_by_analogy": true}, {"formula": "Na2Se2O7", "space_group": "P-1", "share_of_atoms": 0.458, "formation_energy_eV_per_atom": -1.155, "structure_is_from": "the Materials Project"}, {"formula": "O2", "space_group": "C2/m", "share_of_atoms": 0.042, "formation_energy_eV_per_atom": -0.028, "structure_is_from": "the Materials Project"}], "energy_above_that_mixture_meV_per_atom": -15}, "structure": {"cell": {"a": 8.457, "b": 5.654, "c": 7.384, "beta": 91.17}, "sites": [["Na", "2a", 0, 0, 0], ["Tl", "2c", 0, 0, 0.5], ["Se", "4i", 0.3634, 0, 0.7359], ["O", "4i", 0.2614, 0, 0.5412], ["O", "4i", 0.2637, 0, 0.9183], ["O", "8j", 0.0205, 0.2613, 0.2677]], "relaxed_in": "r²SCAN", "before_relaxation": {"source": "a guess, made by putting other elements into another crystal's structure, and relaxing or resizing it with learned potentials", "space_group": "C2/m", "cell": {"a": 8.515, "b": 5.629, "c": 7.401, "beta": 91.04}, "sites": [["Na", "2a", 0, 0, 0], ["Tl", "2c", 0, 0, 0.5], ["Se", "4i", 0.3612, 0, 0.735], ["O", "4i", 0.2606, 0, 0.5406], ["O", "4i", 0.2608, 0, 0.9165], ["O", "8j", 0.023, 0.2604, 0.2678]]}}, "notes_on_the_results": {"notes": ["The relaxed crystal is itself among the listed phases, one built by analogy with a form of NaGaSe₂O₈.", "No moments survive from a start with parallel spins.", "The band gap is indirect, from the zone-boundary point k = (1, 0, 0) to Γ. The least direct gap lies at Γ. Here k is in the reciprocal axes of the conventional cell."]}, "run_times": {"relaxation_and_ground_state": ["The learned potential PET-MAD, first guess at the structure, which DFT may not use (12 atoms): 19 s on 4 vCPUs (AMD EPYC).", "Our DFT code, r²SCAN single point, 3 runs (12 atoms): from 9 s (48 k-points) to 25 s (240 k-points) on 4 vCPUs (Intel Xeon), summing to 51 s.", "Our DFT code, r²SCAN relaxation (12 atoms, 48 k-points, 6 steps): 13 s on 4 vCPUs (AMD EPYC).", "Our DFT code, r²SCAN single point with band energies (12 atoms, 48 k-points, bands at 103 k-points): 9 s on 16 vCPUs (Intel Xeon).", "Our DFT code, r²SCAN single point with band energies (12 atoms, 48 k-points, bands at 17 k-points): 7 s on 4 vCPUs (AMD EPYC).", "Our DFT code, r²SCAN+SOC single point with band energies (12 atoms, 48 k-points, bands at 11 k-points): 10 s on 16 vCPUs (Intel Xeon).", "Together these used 11 vCPU-minutes."]}}